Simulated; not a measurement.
{"formula": "SrCa4Se5", "space_group": "C2/m", "property": "refractive index and optical absorption", "method": {"name": "r²SCAN+rVV10 by independent particles, moved to HSE06's gap, without excitons, local fields, phonons or spin–orbit coupling", "program": "dft", "known_error": "In our tests on 54 crystals with direct gaps over 1.2 eV, it missed the refractive index measured below the gap by 3% on average, while Abbe numbers were about a quarter too high, and absorption near the edge was often only half the measured."}, "notes": ["The onsets share the error of HSE06's gap. In our tests on 150 semiconductors to which it gave 1 to 4 eV, HSE06 missed the measured gap by 0.3 eV on average, and was up to about 1 eV too narrow in ionic ones.", "Coordinates of k are in the reciprocal axes of the conventional cell.", "The remaining notes are on the crystal's structure and ground state.", "The gap in r²SCAN+rVV10 is typically 20 to 30% too narrow, by our tests."], "caution": "Some of these results are doubtful; see the notes after them.", "structure": {"cell": {"a": 14.016, "b": 4.225, "c": 10.356, "beta": 119.49}, "sites": [["Sr", "2a", 0, 0, 0], ["Ca", "4i", 0.2005, 0, 0.7968], ["Ca", "4i", 0.4012, 0, 0.5994], ["Se", "2c", 0, 0, 0.5], ["Se", "4i", 0.203, 0, 0.3069], ["Se", "4i", 0.3953, 0, 0.1047]], "relaxed_in": "r²SCAN+rVV10", "starting_structure": "a calculated one from the Alexandria database"}, "values": {"refractive_index_at_long_wavelengths": 2.23, "electronic_permittivity": 4.98, "refractive_index_at_589_nm": 2.34, "birefringence_at_long_wavelengths": 0.0, "birefringence_at_589_nm": 0.001, "abbe_number": 16, "onset_of_direct_absorption_at_1_per_μm_eV": 3.85, "onset_above_band_gap_eV": 0.87, "onset_of_direct_absorption_at_10_per_μm_eV": 3.96, "direct_absorption_at_589_nm_per_μm": 0, "efficiency_of_an_ideal_solar_cell_0.5_μm_thick_by_direct_absorption_percent": 0.2}, "ground_state": {"method": "r²SCAN+rVV10", "program": "dft", "energy_above_hull_meV_per_atom": 9, "magnetic_order": "none"}, "notes_on_the_results": {"notes": ["Every transition is moved up by 0.53 eV, which makes the least direct gap 3.56 eV, as in HSE06. The band gap in HSE06 is 2.97 eV, and without phonons nothing is absorbed between the two.", "The transition across r²SCAN+rVV10's least direct gap, at a point near k = (0.7, 0, −0.1), is forbidden or nearly so: its Kane energy 2|p|²/m is under 0.01 eV. The first transition at that point whose mean Kane energy is 1 eV or more lies 0.45 eV higher.", "The polarisations' onsets lie close together: their spread, from where one reaches 1 per μm to where all do, is 0.01 eV.", "Up to 11 eV, the mean ε₂, smoothed, has a peak of 8.0 at 6.7 eV.", "Sunlight (AM1.5G) offers 2.0 mA/cm² above the band gap of 2.97 eV, of which a film 500 nm thick on a mirror, with no reflection at its front, absorbs 0.1 by direct transitions. With only the radiative loss of a perfect absorber with that gap, a film's efficiency would be 0.2%. With so indirect a gap a real film also absorbs with a phonon's help, as silicon does, and could be far more efficient.", "Spin–orbit coupling, which is left out, narrows the least direct gap by 0.12 eV, and may move the onsets by as much."]}, "run_times": {"this_property": ["HSE06 single point with band energies (10 atoms, 36 k-points, bands at 5 k-points): 24 s on 16 vCPUs (AMD EPYC).", "r²SCAN+rVV10 single point with independent-particle optics, 2 runs (10 atoms, 81 k-points): 31 s (1 k-point for the optics, 47 empty bands) and 19 min (74 empty bands) on 4 vCPUs (AMD EPYC).", "Together these used 85 vCPU-minutes."]}}